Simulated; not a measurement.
{"molecule": "TaMeCl4", "what": "The cross section and rate for the ionisation of tetrachloro(methyl)tantalum by electrons, with its polarisability, in the gas", "formula": "CH3Cl4Ta", "ligands": {"Me": "methyl"}, "about": "Each species is calculated as one molecule in vacuum, in its lowest form found. Molecules are chosen to fill series, and some have never been made.", "series": ["The ions of TaCl4X, in the gas", "The ions of TaMe₅₋ₙClₙ, in the gas", "The ions of TaMeClₙ, in the gas"], "method": {"structure": "The lowest form found of the neutral, a singlet, from starts that the learned potential OrbMol-v2 proposed. It was relaxed in ωB97X-D3(BJ), in PySCF.", "cross_section": "The binary-encounter-Bethe (BEB) model of Kim and Rudd (Phys. Rev. A 50, 3954), a formula with no fitted constant, on the binding and kinetic energies of Hartree–Fock orbitals from PySCF 2.15.1. Those are in def2-TZVP. The level with the largest share (93%) of the orbital that ωB97X-D3(BJ)'s ion lacks is moved to ωB97M-V's vertical ionisation energy, as is any that lies above that, and the others keep Hartree–Fock's energies, which are often too deep. The rates depend strongly on those levels, so they're rougher than the peak. It's the total over all the ions that a collision gives, but leaves out excitation followed by autoionisation. Orbitals of like energies are listed together. Atoms beyond Ne have that basis uncontracted, and SBKJC core potentials, after Huo and Kim (Chem. Phys. Lett. 319, 576). Ionisation from those cores is left out.", "on_G₀W₀'s_levels": "The same sum, on ωB97X-D3(BJ)'s orbitals in that basis, with their binding energies from PySCF's G₀W₀ (density-fitted, by analytic continuation), and with no level moved. Each estimates a band of the photoelectron spectrum, without spin–orbit coupling, though beyond about 20 eV a real band often breaks up into satellites. Levels that DFT puts deeper than 40 eV only keep DFT's energies, and are marked so. A level's make-up is Löwdin's, in the free atoms' orbitals.", "dipole_and_polarisability": "ωB97M-V without its VV10 term, in PySCF, with all electrons in x2c-TZVPPall and diffuse functions. The polarisability is the electronic part alone, from the dipole in small static fields."}, "checks_against_measurements": ["On 1 measured peak cross section of a transition metal's compound, BEB on Hartree–Fock's levels is off by 0.30 Å² (2.0%), but that is too few to judge. BEB on G₀W₀'s levels is off by 9.7%.", "The rates, and the cross sections away from the peak, aren't checked.", "On 23 measured first photoelectron bands of transition metals' compounds (mostly closed shells), G₀W₀ is off by a mean of 0.25 eV (2.6%) and at most 0.7 eV, which passes the limit of 5% that was set beforehand. Their deeper levels aren't checked.", "On 16 measured polarisabilities (of hydrides, halides, three metallocenes and OsO4), ωB97M-V is off by a mean of 0.31 Å³ (3.6%), which passes the limit of 6% that was set beforehand, as do its trends. It had no case like this one, so this counts as unchecked."], "vertical_ionisation_energy_eV": {"ωB97M-V": 10.95, "PBE0-D3(BJ)": 10.6, "r²SCAN-D4": 10.37, "B2GP-PLYP-D3(BJ)": 10.82, "CCSD(T)": 10.89}, "Hartree–Fock_orbitals_[binding_eV,kinetic_eV,electrons]": [[12.1, 29.2, 2, "moved to the ionisation energy"], [12.2, 25.5, 2], [12.4, 25.5, 2], [12.7, 24.1, 2], [13.3, 25.9, 4], [13.6, 22.9, 2], [14.3, 23.4, 4], [14.9, 26.4, 2], [15.0, 21.1, 2], [15.6, 27.0, 2], [16.1, 24.2, 4], [16.5, 24.3, 2], [26.1, 33.8, 2], [29.5, 15.9, 4], [29.9, 16.3, 2], [30.4, 14.6, 2], [53.2, 46.6, 6], [92.2, 36.2, 2], [305.9, 435.9, 2]], "BEB_cross_section_Å²": {"12 eV": 0.118, "15 eV": 1.58, "20 eV": 6.16, "30 eV": 12.3, "50 eV": 17.3, "70 eV": 18.3, "100 eV": 17.8, "200 eV": 14.0, "500 eV": 8.11, "1000 eV": 4.89}, "its_peak": {"eV": 73, "Å²": 18.4}, "BEB_rate_coefficient_for_Maxwellian_electrons_m³_per_s": {"kT = 2 eV": {"value": 2.3e-16, "with_the_methods'_highest_and_lowest_ionisation_energies": [2.3e-16, 2.6e-16]}, "kT = 3 eV": {"value": 2.5e-15, "with_the_methods'_highest_and_lowest_ionisation_energies": [2.5e-15, 2.7e-15]}, "kT = 5 eV": {"value": 2e-14, "with_the_methods'_highest_and_lowest_ionisation_energies": [2e-14, 2.1e-14]}, "kT = 10 eV": {"value": 1.2e-13, "with_the_methods'_highest_and_lowest_ionisation_energies": [1.2e-13, 1.2e-13]}}, "on_G₀W₀'s_levels": {"G₀W₀_levels_[binding_eV,kinetic_eV,electrons,make-up]": [[11.1, 29.9, 2, "58% Cl 3p, 27% C 2p"], [11.3, 25.8, 2, "99% Cl 3p"], [11.7, 25.1, 4, "98% Cl 3p"], [12.3, 26.5, 4, "72% Cl 3p"], [12.6, 23.3, 2, "92% Cl 3p"], [13.2, 23.7, 4, "78% Cl 3p"], [13.7, 27.0, 2, "77% Cl 3p"], [13.8, 21.4, 2, "74% Cl 3p, 25% Ta 5d"], [14.2, 27.6, 2, "70% Cl 3p, 23% Ta 5d"], [14.7, 23.9, 2, "66% Cl 3p"], [14.9, 25.0, 2, "41% C 2p, 25% H 1s"], [15.2, 24.3, 2, "48% C 2p, 27% H 1s"], [22.6, 34.5, 2, "51% C 2s, 39% H 1s"], [24.7, 16.0, 4, "91% Cl 3s"], [25.0, 16.3, 2, "93% Cl 3s"], [25.5, 14.6, 2, "82% Cl 3s"], [47.9, 46.5, 6, "98% Ta 5p", "DFT's"], [82.4, 36.6, 2, "97% Ta 5s", "DFT's"], [279.8, 435.5, 2, "99% C 1s", "DFT's"]], "BEB_cross_section_Å²": {"12 eV": 0.234, "15 eV": 2.77, "20 eV": 8.21, "30 eV": 15.2, "50 eV": 20.4, "70 eV": 21.3, "100 eV": 20.4, "200 eV": 15.8, "500 eV": 9.05, "1000 eV": 5.43}, "its_peak": {"eV": 69, "Å²": 21.3}, "BEB_rate_coefficient_for_Maxwellian_electrons_m³_per_s": {"kT = 2 eV": 3.7e-16, "kT = 3 eV": 3.7e-15, "kT = 5 eV": 2.7e-14, "kT = 10 eV": 1.5e-13}, "agreement": "Its first level, at 11.09 eV, is 1% above ωB97M-V's vertical ionisation energy without its spin–orbit shift. Its peak is 16% above that on Hartree–Fock's levels, and its rate at kT = 3 eV is 47% above theirs."}, "in_ωB97M-V": {"dipole_moment_D": 1.19, "mean_polarisability_Å³": 17.0}, "atoms_in_ωB97X-D3(BJ)_Å": "Ta 0.000 0.000 0.000; C 0.464 -0.833 1.909; H -0.036 -0.231 2.674; H 1.542 -0.719 2.059; H 0.184 -1.879 2.011; Cl 1.646 -0.041 -1.574; Cl -0.741 -2.095 -0.640; Cl 0.818 1.979 0.879; Cl -2.079 0.891 -0.253", "run_times": ["ωB97X-D3(BJ) relaxations of a neutral species, with its vibrations, and its single points in four functionals and with spin–orbit coupling, and its ions at that structure, its Hartree–Fock orbitals and its dipole in small fields, in PySCF (9 atoms): 793 s on 8 vCPUs (AMD EPYC).", "ωB97X-D3(BJ) single points of a neutral and its cation, with the neutral's Hartree–Fock orbitals and G0W0 levels, in PySCF (9 atoms): 179 s on 8 vCPUs (Intel Xeon)."]}